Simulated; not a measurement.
{"series": "AlN with 12 Ca on cation sites and 12 X on cation sites, in a cell of 48 formula units, stress-free", "what_changes": "the element X", "about": "These values are gathered from the members' own records, and the series may have further members that aren't given here. A pair of members is compared in the methods that have both. The methods disagree on it if two put it in opposite orders, each by more than any stated margin, and it's otherwise too close to tell if one is within that margin. Signs are counted likewise. A percentage is null where the mean size is within the margin. Agreement between methods doesn't show that they're right.", "quantities": [{"quantity": "the rock salt phase's energy over the wurtzite phase's, in meV per formula unit", "methods_and_checks": ["DFT, from structures that the learned potential PET-MAD proposed. Each semilocal functional has its own relaxations, and any other method is a single point on those of r²SCAN+rVV10. Rock salt's cations are always quasi-random. The nearest checks against measurements follow, for r²SCAN+rVV10. The dopant's share past which rock salt is lower than wurtzite, against where it first appears in films: 33% off on 4 values (mark 25%). This missed our marks. It's 49% against 35 to 40% in AlScN, 37% against 58% in ZnMgO, and 19% against 30% in AlCrN."], "members": [{"member": "Ti", "r²SCAN+rVV10": 157.3, "r²SCAN": 201.3, "PBEsol": 92.8, "LDA": 61.9, "HSE06": 191.1}, {"member": "Zr", "r²SCAN+rVV10": 87.3, "r²SCAN": 125.8, "PBEsol": 36.5, "LDA": 13.3, "HSE06": 107.7}, {"member": "Hf", "r²SCAN+rVV10": 72.1, "r²SCAN": 115.2, "PBEsol": 22.3, "LDA": -0.3, "HSE06": 93.8}, {"member": "Si", "note": "No value, as the rock salt phase distorted past our own limit of 0.40 Å rms."}, {"member": "Ge", "note": "Its own record lists a doubt. In r²SCAN, the rock salt phase distorted past our own limit of 0.40 Å rms.", "r²SCAN+rVV10": 361.7, "PBEsol": 294.5, "LDA": 283.0, "HSE06": 386.2}, {"member": "Sn", "r²SCAN+rVV10": 201.6, "r²SCAN": 244.7, "PBEsol": 156.2, "LDA": 138.4, "HSE06": 243.5}], "agreement": {"margin": 2.0, "all methods": {"on_each_member's_sign": {"agree": 4, "disagree": 0, "too_close_to_tell": 1}, "on_each_pair's_order": {"agree": 10, "disagree": 0}}, "PBEsol against r²SCAN+rVV10": {"on_each_member's_sign": {"agree": 5, "disagree": 0}, "on_each_pair's_order": {"agree": 10, "disagree": 0}, "mean_difference": -55.5, "mean_absolute_difference_as_percent_of_the_mean_size": 31.6, "mean_absolute_difference_in_changes_between_members_as_percent_of_their_mean_size": 8.4}, "LDA against r²SCAN+rVV10": {"on_each_member's_sign": {"agree": 4, "disagree": 0, "too_close_to_tell": 1}, "on_each_pair's_order": {"agree": 10, "disagree": 0}, "mean_difference": -76.7, "mean_absolute_difference_as_percent_of_the_mean_size": 43.6, "mean_absolute_difference_in_changes_between_members_as_percent_of_their_mean_size": 10.2}, "HSE06 against r²SCAN+rVV10": {"on_each_member's_sign": {"agree": 5, "disagree": 0}, "on_each_pair's_order": {"agree": 10, "disagree": 0}, "mean_difference": 28.5, "mean_absolute_difference_as_percent_of_the_mean_size": 16.2, "mean_absolute_difference_in_changes_between_members_as_percent_of_their_mean_size": 7.9}, "r²SCAN against r²SCAN+rVV10": {"on_each_member's_sign": {"agree": 4, "disagree": 0}, "on_each_pair's_order": {"agree": 6, "disagree": 0}, "mean_difference": 42.2, "mean_absolute_difference_as_percent_of_the_mean_size": 32.5, "mean_absolute_difference_in_changes_between_members_as_percent_of_their_mean_size": 3.6}}}, {"quantity": "the wurtzite phase's gap, in eV", "methods_and_checks": ["DFT, from structures that the learned potential PET-MAD proposed. Each semilocal functional has its own relaxations, and any other method is a single point on those of r²SCAN+rVV10. The gap counts a defect's level. The nearest checks against measurements follow. The HSE06 gap, against AlScN, AlBN, AlYN and ZnMgO films: 12% off on 13 values (mark 10%); the changes are 39% off; 7 of 8 go the right way. This missed our marks."], "members": [{"member": "Ti", "r²SCAN+rVV10": 1.65, "r²SCAN": 1.65, "PBEsol": 1.4, "LDA": 1.36, "HSE06": 2.5}, {"member": "Zr", "r²SCAN+rVV10": 1.77, "r²SCAN": 1.82, "PBEsol": 1.44, "LDA": 1.35, "HSE06": 2.49}, {"member": "Hf", "r²SCAN+rVV10": 1.97, "r²SCAN": 2.03, "PBEsol": 1.63, "LDA": 1.53, "HSE06": 2.7}, {"member": "Si", "r²SCAN+rVV10": 2.59, "r²SCAN": 2.61, "PBEsol": 2.09, "LDA": 2.24, "HSE06": 3.36}, {"member": "Ge", "r²SCAN+rVV10": 1.6, "r²SCAN": 1.59, "PBEsol": 1.18, "LDA": 1.35, "HSE06": 2.42}, {"member": "Sn", "r²SCAN+rVV10": 0.73, "r²SCAN": 0.72, "PBEsol": 0.39, "LDA": 0.5, "HSE06": 1.47}], "agreement": {"margin": 0.03, "all methods": {"on_each_member's_sign": {"agree": 6, "disagree": 0}, "on_each_pair's_order": {"agree": 12, "disagree": 0, "too_close_to_tell": 3}}, "r²SCAN against r²SCAN+rVV10": {"on_each_member's_sign": {"agree": 6, "disagree": 0}, "on_each_pair's_order": {"agree": 15, "disagree": 0}, "mean_difference": 0.0183, "mean_absolute_difference_as_percent_of_the_mean_size": 1.5, "mean_absolute_difference_in_changes_between_members_as_percent_of_their_mean_size": 5.2}, "PBEsol against r²SCAN+rVV10": {"on_each_member's_sign": {"agree": 6, "disagree": 0}, "on_each_pair's_order": {"agree": 15, "disagree": 0}, "mean_difference": -0.363, "mean_absolute_difference_as_percent_of_the_mean_size": 21.1, "mean_absolute_difference_in_changes_between_members_as_percent_of_their_mean_size": 14.4}, "LDA against r²SCAN+rVV10": {"on_each_member's_sign": {"agree": 6, "disagree": 0}, "on_each_pair's_order": {"agree": 12, "disagree": 0, "too_close_to_tell": 3}, "mean_difference": -0.33, "mean_absolute_difference_as_percent_of_the_mean_size": 19.2, "mean_absolute_difference_in_changes_between_members_as_percent_of_their_mean_size": 15.4}, "HSE06 against r²SCAN+rVV10": {"on_each_member's_sign": {"agree": 6, "disagree": 0}, "on_each_pair's_order": {"agree": 14, "disagree": 0, "too_close_to_tell": 1}, "mean_difference": 0.772, "mean_absolute_difference_as_percent_of_the_mean_size": 44.9, "mean_absolute_difference_in_changes_between_members_as_percent_of_their_mean_size": 9.0}}}, {"quantity": "the barrier to uniform reversal by the layered hexagonal structure, in meV per formula unit", "methods_and_checks": ["DFT, from structures that the learned potential PET-MAD proposed. Each semilocal functional has its own relaxations, and any other method is a single point on those of r²SCAN+rVV10. A barrier is its top over the starting state, so it leaves out the larger climb from any lower structure on the way. Barriers have no measured values. The nearest checks against measurements follow, for r²SCAN+rVV10. The steepest slope of a uniform reversal's energy against its polarisation, in stress-free cells, against alloy films' coercive fields: 4.0 times as large on 9 values (mark 50%). This missed our marks. In clamped AlScN it's 6 times. Films switch by nuclei and moving walls. That slope's relative changes, against those of coercive fields: the changes are 39% off; 12 of 14 go the right way. This met our marks."], "members": [{"member": "Ti", "note": "No value, as the reversed state had 1 of its 24 columns turn back."}, {"member": "Zr", "r²SCAN+rVV10": 108.4, "r²SCAN": 118.7, "PBEsol": 73.5, "LDA": 64.8, "HSE06": 108.4}, {"member": "Hf", "r²SCAN+rVV10": 103.3, "r²SCAN": 114.6, "PBEsol": 70.9, "LDA": 61.7, "HSE06": 104.9}, {"member": "Si", "r²SCAN+rVV10": 320.8, "r²SCAN": 327.0, "PBEsol": 272.2, "LDA": 270.5, "HSE06": 318.5}, {"member": "Ge", "r²SCAN+rVV10": 297.1, "r²SCAN": 307.1, "PBEsol": 249.3, "LDA": 245.4, "HSE06": 303.8}, {"member": "Sn", "r²SCAN+rVV10": 207.0, "r²SCAN": 218.1, "PBEsol": 175.0, "LDA": 169.7, "HSE06": 216.0}], "agreement": {"margin": 2.0, "all methods": {"on_each_member's_sign": {"agree": 5, "disagree": 0}, "on_each_pair's_order": {"agree": 10, "disagree": 0}}, "r²SCAN against r²SCAN+rVV10": {"on_each_member's_sign": {"agree": 5, "disagree": 0}, "on_each_pair's_order": {"agree": 10, "disagree": 0}, "mean_difference": 9.78, "mean_absolute_difference_as_percent_of_the_mean_size": 4.7, "mean_absolute_difference_in_changes_between_members_as_percent_of_their_mean_size": 1.8}, "PBEsol against r²SCAN+rVV10": {"on_each_member's_sign": {"agree": 5, "disagree": 0}, "on_each_pair's_order": {"agree": 10, "disagree": 0}, "mean_difference": -39.1, "mean_absolute_difference_as_percent_of_the_mean_size": 18.9, "mean_absolute_difference_in_changes_between_members_as_percent_of_their_mean_size": 7.8}, "LDA against r²SCAN+rVV10": {"on_each_member's_sign": {"agree": 5, "disagree": 0}, "on_each_pair's_order": {"agree": 10, "disagree": 0}, "mean_difference": -44.9, "mean_absolute_difference_as_percent_of_the_mean_size": 21.7, "mean_absolute_difference_in_changes_between_members_as_percent_of_their_mean_size": 6.0}, "HSE06 against r²SCAN+rVV10": {"on_each_member's_sign": {"agree": 5, "disagree": 0}, "on_each_pair's_order": {"agree": 10, "disagree": 0}, "mean_difference": 3.0, "mean_absolute_difference_as_percent_of_the_mean_size": 1.9, "mean_absolute_difference_in_changes_between_members_as_percent_of_their_mean_size": 4.7}}}, {"quantity": "the barrier on the lowest free path found, in meV per formula unit", "methods_and_checks": ["DFT, from structures that the learned potential PET-MAD proposed. Each semilocal functional has its own relaxations, and any other method is a single point on those of r²SCAN+rVV10. A barrier is its top over the starting state, so it leaves out the larger climb from any lower structure on the way. On a free path the rows of atoms needn't reverse in step, so its barrier depends on the cell's size. The main method is r²SCAN+rVV10. The other methods have only the saddle that is highest in the main one. Barriers have no measured values. The nearest checks against measurements follow, for r²SCAN+rVV10. The steepest slope of a uniform reversal's energy against its polarisation, in stress-free cells, against alloy films' coercive fields: 4.0 times as large on 9 values (mark 50%). This missed our marks. In clamped AlScN it's 6 times. Films switch by nuclei and moving walls. That slope's relative changes, against those of coercive fields: the changes are 39% off; 12 of 14 go the right way. This met our marks."], "members": [{"member": "Ti", "note": "No value, for a reason that its own record gives."}, {"member": "Zr", "r²SCAN+rVV10": 33.1, "r²SCAN": 35.3, "PBEsol": 26.0, "LDA": 23.1, "HSE06": 32.3}, {"member": "Hf", "r²SCAN+rVV10": 35.6, "r²SCAN": 35.3, "PBEsol": 33.2, "LDA": 31.9, "HSE06": 32.3}, {"member": "Si", "note": "Its own record lists a doubt. In PET-MAD the free path passes through a structure 30 meV per formula unit below both polar states. The barrier that is given counts from the start, and the climb out of that structure is larger.", "r²SCAN+rVV10": 27.0, "r²SCAN": 25.2, "PBEsol": 26.6, "LDA": 28.0, "HSE06": 23.9}, {"member": "Ge", "r²SCAN+rVV10": 42.5, "r²SCAN": 41.6, "PBEsol": 38.9, "LDA": 40.4, "HSE06": 41.5}, {"member": "Sn", "r²SCAN+rVV10": 58.6, "r²SCAN": 56.3, "PBEsol": 59.6, "LDA": 61.6, "HSE06": 55.7}], "agreement": {"margin": 2.0, "all methods": {"on_each_member's_sign": {"agree": 5, "disagree": 0}, "on_each_pair's_order": {"agree": 8, "disagree": 1, "too_close_to_tell": 1}}, "r²SCAN against r²SCAN+rVV10": {"on_each_member's_sign": {"agree": 5, "disagree": 0}, "on_each_pair's_order": {"agree": 9, "disagree": 0, "too_close_to_tell": 1}, "mean_difference": -0.62, "mean_absolute_difference_as_percent_of_the_mean_size": 3.8, "mean_absolute_difference_in_changes_between_members_as_percent_of_their_mean_size": 14.5}, "PBEsol against r²SCAN+rVV10": {"on_each_member's_sign": {"agree": 5, "disagree": 0}, "on_each_pair's_order": {"agree": 9, "disagree": 0, "too_close_to_tell": 1}, "mean_difference": -2.5, "mean_absolute_difference_as_percent_of_the_mean_size": 7.4, "mean_absolute_difference_in_changes_between_members_as_percent_of_their_mean_size": 26.7}, "LDA against r²SCAN+rVV10": {"on_each_member's_sign": {"agree": 5, "disagree": 0}, "on_each_pair's_order": {"agree": 9, "disagree": 1}, "mean_difference": -2.36, "mean_absolute_difference_as_percent_of_the_mean_size": 10.1, "mean_absolute_difference_in_changes_between_members_as_percent_of_their_mean_size": 42.3}, "HSE06 against r²SCAN+rVV10": {"on_each_member's_sign": {"agree": 5, "disagree": 0}, "on_each_pair's_order": {"agree": 9, "disagree": 0, "too_close_to_tell": 1}, "mean_difference": -2.22, "mean_absolute_difference_as_percent_of_the_mean_size": 5.6, "mean_absolute_difference_in_changes_between_members_as_percent_of_their_mean_size": 9.8}}}, {"quantity": "the polarisation that reverses by the layered hexagonal structure, in μC/cm²", "methods_and_checks": ["DFT, from structures that the learned potential PET-MAD proposed. Each semilocal functional has its own relaxations, and any other method is a single point on those of r²SCAN+rVV10. The nearest checks against measurements follow, for r²SCAN+rVV10. The polarisation, against the remanent one of AlScN, AlBN, AlYN, AlGdN, GaScN and ZnMgO films: 7% off on 15 values (mark 10%); the changes are 37% off; 6 of 6 go the right way. This met our marks."], "members": [{"member": "Ti", "note": "No value, as the reversed state had 1 of its 24 columns turn back."}, {"member": "Zr", "r²SCAN+rVV10": 91.6, "r²SCAN": 93.0, "PBEsol": 89.6, "LDA": 87.7}, {"member": "Hf", "r²SCAN+rVV10": 94.7, "r²SCAN": 95.9, "PBEsol": 93.2, "LDA": 92.1}, {"member": "Si", "r²SCAN+rVV10": 120.2, "r²SCAN": 119.9, "PBEsol": 119.6, "LDA": 121.4}, {"member": "Ge", "r²SCAN+rVV10": 119.0, "r²SCAN": 118.6, "PBEsol": 118.3, "LDA": 120.2}, {"member": "Sn", "r²SCAN+rVV10": 109.4, "r²SCAN": 109.2, "PBEsol": 109.2, "LDA": 110.9}], "agreement": {"margin": 0.3, "all methods": {"on_each_member's_sign": {"agree": 5, "disagree": 0}, "on_each_pair's_order": {"agree": 10, "disagree": 0}}, "r²SCAN against r²SCAN+rVV10": {"on_each_member's_sign": {"agree": 5, "disagree": 0}, "on_each_pair's_order": {"agree": 10, "disagree": 0}, "mean_difference": 0.34, "mean_absolute_difference_as_percent_of_the_mean_size": 0.7, "mean_absolute_difference_in_changes_between_members_as_percent_of_their_mean_size": 6.3}, "PBEsol against r²SCAN+rVV10": {"on_each_member's_sign": {"agree": 5, "disagree": 0}, "on_each_pair's_order": {"agree": 10, "disagree": 0}, "mean_difference": -1.0, "mean_absolute_difference_as_percent_of_the_mean_size": 0.9, "mean_absolute_difference_in_changes_between_members_as_percent_of_their_mean_size": 5.5}, "LDA against r²SCAN+rVV10": {"on_each_member's_sign": {"agree": 5, "disagree": 0}, "on_each_pair's_order": {"agree": 10, "disagree": 0}, "mean_difference": -0.52, "mean_absolute_difference_as_percent_of_the_mean_size": 1.9, "mean_absolute_difference_in_changes_between_members_as_percent_of_their_mean_size": 17.9}}}]}